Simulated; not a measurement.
{"formula": "BaCaGa4O8", "space_group": "P-31m", "property": "large polarons", "method": {"name": "r²SCAN, by Fröhlich's model and Feynman's solution of it, from the band masses, the Born charges and the vibrations at Γ", "program": "dft", "known_error": "In our tests on six simple semiconductors and halides, the electrons' coupling lay within 20% of the value that follows from measurements in five (listed by Devreese, arXiv:cond-mat/0004497) and was half of it in CuCl (whose measured phonon we took from memory), and holes, edges of d or f bands and compounds of Pb, Bi or Po weren't tested."}, "notes": ["Masses are in electron masses, at the polar phonons' energy from each band edge, and α is the Fröhlich coupling. The model leaves out short-range forces, which can trap a carrier whatever its α.", "Here k is in the reciprocal vectors of the cell that is given.", "The remaining notes are on the crystal's structure and ground state.", "The gap in r²SCAN is typically 20 to 30% too narrow, by our tests."], "structure": {"cell": {"a": 5.346, "c": 7.74}, "sites": [["Ba", "1a", 0, 0, 0], ["Ca", "1b", 0, 0, 0.5], ["Ga", "4h", "1/3", "2/3", 0.2363], ["O", "2c", "1/3", "2/3", 0], ["O", "6k", 0.3378, 0, 0.3039]], "relaxed_in": "r²SCAN", "starting_structure": "a calculated one from the Open Quantum Materials Database"}, "values": {"electron_frohlich_coupling": 3.68, "electron_polaron_binding_meV": 129, "electron_polaron_mass_m_e": 0.82, "hole_frohlich_coupling": null, "hole_polaron_binding_meV": null, "hole_polaron_mass_m_e": null, "mean_longitudinal_polar_phonon_meV": 33}, "ground_state": {"method": "r²SCAN", "program": "dft", "energy_above_hull_meV_per_atom": 0, "magnetic_order": "none"}, "notes_on_the_results": {"notes": ["ε∞ is 3.36 and ε₀ is too large to be sure of, and 1/ε∞ − 1/ε₀, as a mean over directions, is 0.276. The longitudinal polar modes that screen most lie between 10 and 90 meV. One mean stands for them only roughly.", "Electrons, at Γ: the conductivity mass is 0.36, and α uses ⟨√m⟩² = 0.36. Summed over the polar modes, α is 3.68, and with a mean phonon of 33 meV the length √(ħ/2mω) is 17.9 Å. The polaron is bound by 129 meV, and its mass is 0.82.", "Holes, at a point near k = (0.33, 0.33, 0.49): the conductivity mass is 3.3, and α uses ⟨√m⟩² = 4.0. Summed over the polar modes, α is 12.17, and with a mean phonon of 34 meV the length √(ħ/2mω) is 5.3 Å. The polaron is bound by 624 meV, and its mass is 3800. With the band's anisotropy, the coupling is taken to add to the polaron's mass as α = 16.32 would in a round band. By direction and band, the masses run from about 2.1 to 23 or more, so one mass stands for them only roughly. The polaron's binding and mass are unsure, since so strongly coupled a carrier may well trap itself and hop, which a large polaron's model doesn't describe. None of these numbers for the holes counts as a value, since in r²SCAN another valley at Γ, or a flat stretch of the band, lies within 0.05 eV of their edge, and the model leaves that out."]}, "run_times": {"this_property": ["r²SCAN DFPT Γ-point phonons, permittivity and Born charges with their ground state (14 atoms, 48 k-points, further k-points of its own for the field's response): 35 s on 16 vCPUs (Intel Xeon).", "r²SCAN single point with band energies, 5 runs (14 atoms, 48 k-points): from 7 s (bands at 1 k-point) to 19 s (bands at 71 k-points) on 4 vCPUs (Intel Xeon), summing to 58 s.", "Together these used 13 vCPU-minutes."]}}